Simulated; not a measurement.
{"formula": "Cu2In2SeS3", "space_group": "C2", "property": "electric field gradients and quadrupole couplings", "method": {"name": "r²SCAN", "program": "dft", "known_error": "In our tests on 74 crystals, 83 quadrupole couplings of various elements lay typically 10% from the measured ones, and within 25% four times in five, though small ones can be far off."}, "notes": ["The gradients are for atoms at rest. Vzz is the tensor's principal value of largest size. A coupling is the size of eQVzz/h, for the isotope's tabulated quadrupole moment Q (Stone, IAEA, INDC(NDS)-0833, 2021). A site's number counts its element's sites in the structure's order.", "Spin–orbit coupling is left out, which can move the gradients at and beside In. In our tests it moved some heavy elements' by next to nothing, and Bi's in Bi₂Se₃ by over half.", "The remaining notes are on the crystal's structure and ground state.", "r²SCAN puts Cu's and Ag's filled d levels too high, so such a compound's gap is typically 0.6 to 1.1 eV too narrow, and can close."], "caution": "Some of these results are doubtful; see the notes after them.", "structure": {"cell": {"a": 12.567, "b": 5.592, "c": 5.586, "beta": 116.3}, "sites": [["Cu", "4c", 0.1324, 0, 0.3984], ["In", "4c", 0.1263, 0.4806, 0.8718], ["Se", "2a", 0, 0.7727, 0], ["S", "2b", 0, 0.2086, 0.5], ["S", "4c", 0.25, 0.7367, 0.7243]], "relaxed_in": "r²SCAN", "starting_structure": "a calculated one from the Open Quantum Materials Database"}, "values": {"sites": {"Cu": {"Vzz_1e21_V_per_m2": 1.79, "asymmetry": 0.08, "Vzz_axis": "towards a neighbouring Se", "isotope": "63Cu", "quadrupole_coupling_size_MHz": 9.5, "highest_NQR_line_MHz": 4.75}, "In": {"Vzz_1e21_V_per_m2": 0.64, "asymmetry": 0.91, "isotope": "115In", "quadrupole_coupling_size_MHz": 11.9, "highest_NQR_line_MHz": 1.84}, "Se": {"Vzz_1e21_V_per_m2": -16.7, "asymmetry": 0.4}, "S1": {"Vzz_1e21_V_per_m2": -6.07, "asymmetry": 0.8, "isotope": "33S", "quadrupole_coupling_size_MHz": 10.2, "highest_NQR_line_MHz": 5.6}, "S2": {"Vzz_1e21_V_per_m2": -6.48, "asymmetry": 0.53, "isotope": "33S", "quadrupole_coupling_size_MHz": 10.9, "highest_NQR_line_MHz": 5.69}}}, "ground_state": {"method": "r²SCAN", "program": "dft", "energy_above_hull_meV_per_atom": 3, "magnetic_order": "none"}, "notes_on_the_results": {"notes": ["By Löwdin's projections, Cu's d orbitals hold 9.81 electrons, and dxy + dx²−y² − (dxz + dyz)/2 − dz² is −0.01, with z along the axis of Vzz. These counts move charge from anions to cations, so they compare only between sites with like neighbours, and to about 0.03 electron. A positive imbalance makes Vzz more positive, but uneven p orbitals, which aren't counted, often outweigh it.", "Where the asymmetry is near 1, Vzz's sign and axis say little."]}, "run_times": {"this_property": ["r²SCAN single point with electric field gradients (8 atoms, 216 k-points): 16 s on 4 vCPUs (AMD EPYC).", "r²SCAN single point (8 atoms, 216 k-points): 27 s on 4 vCPUs (AMD EPYC).", "Together these used 2.9 vCPU-minutes."]}}